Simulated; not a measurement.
{"formula": "HfP2S6", "space_group": "Fdd2", "property": "band gap", "method": {"name": "HSE06, without phonons or spin–orbit coupling, but for the values that name the coupling", "program": "dft", "known_error": "In our tests on 150 semiconductors to which it gave 1 to 4 eV, HSE06 missed the measured gap by 0.3 eV on average, and was up to about 1 eV too narrow in ionic ones."}, "notes": ["HSE06's band edges were sought on its k-mesh, at points where the ground state's bands lie at or near their edges, and where its own levels pointed to a narrower gap. So a place that symmetry doesn't fix is usually taken from those bands, and is only rough.", "The change that spin–orbit coupling makes to the gap is from HSE06 made self-consistent with it.", "Coordinates of k are in the reciprocal axes of the conventional cell."], "structure": {"cell": {"a": 7.681, "b": 11.346, "c": 21.566}, "sites": [["Hf", "8a", 0, 0, 0], ["P", "16b", 0.1122, 0.0615, 0.1615], ["S", "16b", 0.0136, 0.2228, 0.9858], ["S", "16b", 0.0092, 0.2255, 0.1694], ["S", "16b", 0.0121, 0.2725, 0.3311]], "relaxed_in": "r²SCAN+rVV10", "starting_structure": "a calculated one from the Materials Project"}, "values": {"band_gap_eV": 3.24, "gap_type": "indirect", "valence_top_at": "near k = (0.47, 0.29, 0)", "conduction_bottom_at": "Γ", "least_direct_gap_eV": 3.36, "least_direct_gap_at": "near k = (0.52, 0, 0)", "band_gap_with_spin_orbit_eV": 3.24, "least_direct_gap_with_spin_orbit_eV": 3.32}, "ground_state": {"method": "r²SCAN+rVV10", "program": "dft", "energy_above_hull_meV_per_atom": 0, "band_gap_eV": 2.58, "band_gap_with_spin_orbit_eV": 2.57, "magnetic_order": "none"}, "run_times": {"this_property": ["HSE06 single point with band energies, 2 runs (18 atoms): 1.8 min (15 k-points, bands at 2 k-points) and 1.9 min (24 k-points, bands at 4 k-points) on 16 vCPUs (AMD EPYC).", "HSE06+SOC single point with band energies (18 atoms, 15 k-points, bands at 2 k-points): 7.5 min on 32 vCPUs (Intel Xeon).", "Together these used 5.0 vCPU-hours."]}}